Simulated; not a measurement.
{"step": "Al(Me-amd)(C2H5)* → Al(Me-amd)* + C2H5*", "abbreviations": {"Me-amd": "N,N'-dimethylacetamidinate, C4H9N2"}, "face": "θ-CuAl₂(101)", "about": "Part of a network of reactions for the thermal atomic layer deposition of CuAl2 on itself. The slab was cut from the crystal at rev-vdW-DF2's lattice (a = 6.044, c = 4.870 Å), and is 6.3 Å thick, with its lowest 42% of atoms held and Al and Cu outermost. In rev-vdW-DF2 its surface energy is 20% above that of the lowest face that was tried, (001), at chemical potentials midway between those of the film's equilibria with its two neighbouring solids. In rev-vdW-DF2's tests of this slab with Cl, CO and an adatom, a finer k-mesh than the energies' moved an energy of adsorption by up to 0.03 eV (2.5%), a wider cell (where the site was the same) by 0.01 eV (1.1%), and more held layers by 0.11 eV (10.4%), where the percentages are of those energies' mean size. By rev-vdW-DF2's static energies this ending would take up more Al even at the film's Al-poor limit, so a lone fragment here binds to a face that would probably be partly covered. The film is taken to be this form of the crystal, though it may grow in another, or be amorphous.", "method": "Plane-wave PAW DFT in our DFT code. rev-vdW-DF2 made the structures and vibrations, from starts that learned potentials proposed, and r²SCAN+rVV10, optB88-vdW and RPBE are single points on those structures. optB88-vdW is close kin to rev-vdW-DF2, so their agreement shows little, and RPBE has no dispersion, so it binds large fragments too weakly. A star marks what is adsorbed. Each fragment is alone in its cell on a clean face, where a film that grows is crowded and rough. Energies are electronic, with no zero-point energy unless they say so. The slab is Al48Cu24, with its lowest 30 atoms held, in a cell of 1.41 nm² by 25 Å, with a dipole correction. Its k-mesh is 2×2 shifted for structures and 3×3 shifted for energies, which are extrapolated from a Gaussian smearing of 0.2 eV. Each energy had a search for lower electronic states. rev-vdW-DF2's also tested for a magnet, and the other methods have spin only where it found one. Wavenumbers are with the slab held still, so by the reduced mass the stretch of a bond to one of its atoms is too low, by up to about half where that atom is much the lighter. Reactants and products are each at their lowest found, and apart, from runs that aren't among those timed here. Atoms count as bonded within 1.22 times the sum of their covalent radii plus 0.1 Å, and hollows of different stacking aren't told apart.", "search": "The learned potential PET-MAD began 18 scans and 40 guesses with the bonds half made, and refined the lowest, which it also tried at 24 other places. Another learned potential climbed from 32 copies of the lowest tops. DFT tried 4 of the lowest paths, and a lower one may exist. Moves between sites and conformers are taken to be faster than the step. One calculator jumped between all these structures, which is the likely cause of any warning on its trajectory's energy.", "known_errors": ["Against 15 barriers of small molecules on Ru, Rh, Ir and NiAl, derived from measurements (three are those of functionals that match molecular beams, one of them RPBE), the mean absolute error was 0.41 eV (46% of the mean size) in rev-vdW-DF2, 0.50 (55%) in r²SCAN+rVV10, 0.35 (39%) in optB88-vdW and 0.16 (18%) in RPBE. On average rev-vdW-DF2 put the 7 from the gas 0.56 eV (77%) too low, the 5 splittings on the surface 0.29 eV (31%) too low and the 3 recombinations 0.28 eV (22%) too high. In rev-vdW-DF2, 29 differences between them of over 0.2 eV (0.87 on average) were 58% off, and 86% had the right sign. So rev-vdW-DF2 missed our pass mark (0.2 eV and 25%, with differences under 50% off and 85% right in sign). RPBE met it. Trends between faces are barely tested. No measured case had a halogen, a precursor or a large ligand, or was on Mo or a silicide.", "In all 26 whole reactions that were checked against tabulated enthalpies (of metal halides, carbonyls and RuO₄), all four methods put the way from the gaseous precursor to the film too far uphill, by a mean 1.6 to 1.9 eV a molecule (47% to 57% of the mean size). Their spread doesn't show this error, and how it's shared among the steps is unknown.", "A random 162 steps were searched again on PET-MAD alone, about three times as hard and from another seed. In rev-vdW-DF2 its top was over 0.1 eV lower (about 14% of a typical barrier) in 24, and that much higher in 11. Only 10 of the lower ones were converged saddles that lead to the products, and those were at most 0.5 eV lower.", "As a test of the program alone, VASP made r²SCAN+rVV10 single points on the same structures for 1099 steps of smaller fragments without spin. Its barriers differed from our DFT code's by a mean 0.004 eV (0.6% of their mean size), and by at most 0.03."], "outcome": "The top is a saddle that was converged on DFT's forces, with a negative curvature along its mode. DFT relaxations from its two sides gave the structures before and after it. Those could stop at 0.05 eV/Å, so either may be a shelf and no true minimum.", "top_above_the_reactants_eV": {"rev-vdW-DF2": 0.67, "r²SCAN+rVV10": 0.61, "optB88-vdW": 0.7, "RPBE": 0.41, "range": "0.29 eV, 49% of their mean size (0.09 eV without RPBE)"}, "reaction_energy_eV": {"rev-vdW-DF2": 0.16, "r²SCAN+rVV10": 0.0, "optB88-vdW": 0.26, "RPBE": 0.07, "range": "0.26 eV, 212% of their mean size (0.26 eV without RPBE)", "signs": "too near zero to tell"}, "rates": {"about": "By transition-state theory, at kT/h over the highest in free energy of the top and the two sides, with no tunnelling, diffusion or count of equivalent paths. Where two fragments meet, a constant is per site, and is to be multiplied by both coverages. The adsorbate's atoms vibrate harmonically on a rigid slab, with imaginary modes and those under 50 cm⁻¹ raised to that, which understates the entropy of what is loosely bound.", "°C": [200, 300, 400], "forward": {"rev-vdW-DF2_zero_point_change_to_the_top_eV": -0.02, "rev-vdW-DF2_prefactor_over_the_top_at_300_°C_per_s": "9.3e+12", "log10_rate_constant_per_s": {"rev-vdW-DF2": [6.0, 7.3, 8.1], "r²SCAN+rVV10": [6.6, 7.8, 8.6], "optB88-vdW": [5.7, 7.0, 7.9], "RPBE": [8.8, 9.6, 10.1], "range": [3.1, 2.6, 2.2], "range_without_RPBE": [0.9, 0.8, 0.7]}}, "backward": {"rev-vdW-DF2_zero_point_change_to_the_top_eV": -0.03, "rev-vdW-DF2_prefactor_over_the_top_at_300_°C_per_s": "2.5e+13", "log10_rate_constant_per_s": {"rev-vdW-DF2": [8.3, 9.2, 9.9], "r²SCAN+rVV10": [7.2, 8.3, 9.1], "optB88-vdW": [8.9, 9.7, 10.3], "RPBE": [10.1, 10.7, 11.1], "range": [2.9, 2.4, 2.0], "range_without_RPBE": [1.7, 1.4, 1.2]}}}, "in_rev-vdW-DF2": {"apart": {"Al(Me-amd)(C2H5)*": "Al to 1 Al and 1 Cu; N to 1 Al", "Al(Me-amd)*": "Al to 5 Al and 1 Cu; N to 1 Al", "C2H5*": "C to 1 Al"}, "along_the_path": {"before": {"eV_against_the_top_on_the_structures_mesh": -0.02, "parting_Al1–C2_Å": 2.24, "bonded": "Al to 1 Al and 1 Cu; C to 1 Al"}, "top": {"eV_against_the_top_on_the_structures_mesh": 0.0, "parting_Al1–C2_Å": 2.53, "bonded": "Al to 1 Al and 1 Cu; C to 1 Al"}, "after": {"eV_against_the_top_on_the_structures_mesh": -0.22, "parting_Al1–C2_Å": 3.84, "bonded": "Al to 1 Al and 1 Cu; C to 1 Al"}}, "at_the_top": {"bonds_to_the_slab_Å": {"Al1–Cu(s)": [2.26], "Al1–Al(s)": [2.82], "C2–Al(s)": [2.08]}, "own_bonds_Å": {"Al1–C2": 2.53, "C2–C5": 1.54, "Al1–N13": 1.92, "C9–N13": 1.45, "Al1–C14": 2.33, "N13–C14": 1.34, "C14–C15": 1.49, "Al1–N19": 1.92, "C14–N19": 1.34, "N19–C20": 1.45}, "bader_charge_e": 0.35, "bader_charges_e": {"Al1": 1.99, "C2": -0.73, "C5": 0.03, "C9": 0.36, "N13": -1.37, "C14": 0.97, "C15": 0.02, "N19": -1.36, "C20": 0.36}, "work_function_eV": {"clean": 4.6, "with_it": 3.2}, "d_band_centre_of_the_bonded_atoms_when_clean_eV": -3.3, "largest_move_of_a_slab_atom_Å": 0.15, "wavenumbers_cm-1": "67i 33 34 47 58 77 85 94 100 107 131 150 164 182 197 210 248 262 278 330 397 510 559 564 587 590 799 866 935 944 970 1010 1063 1089 1107 1126 1140 1168 1187 1254 1347 1359 1385 1402 1406 1418 1426 1435 1441 1442 1442 1447 1450 1486 1513 2791 2900 2902 2906 2913 2948 2948 2958 2971 2984 3005 3007 3009 3058", "structure_Å": "Al1 0.00 0.00 1.73; C2 1.61 -1.93 1.98; H3 2.71 -2.00 1.87; H4 1.55 -1.06 2.68; C5 1.05 -3.17 2.69; H6 1.35 -4.09 2.16; H7 1.42 -3.25 3.73; H8 -0.05 -3.16 2.72; C9 1.16 2.41 3.49; H10 1.86 2.66 2.67; H11 0.47 3.26 3.60; H12 1.75 2.33 4.42; N13 0.48 1.18 3.17; C14 -0.51 0.65 3.91; C15 -1.00 1.24 5.19; H16 -1.53 2.18 4.98; H17 -0.15 1.49 5.85; H18 -1.68 0.57 5.72; N19 -1.02 -0.42 3.30; C20 -2.17 -1.18 3.76; H21 -2.48 -1.87 2.96; H22 -3.03 -0.54 3.99; H23 -1.93 -1.79 4.65; Cu(s) -0.59 -0.13 -0.45; Al(s) 1.11 -1.88 -0.04"}}, "run_times": ["a search for a fragment's poses with the learned potential PET-MAD (95 atoms): 1,093 s on 16 vCPUs (AMD EPYC).", "a search for a step's saddles with the learned potential PET-MAD (95 atoms): 1,639 s on 16 vCPUs (AMD EPYC).", "rev-vdW-DF2 search for a saddle and its ends in our DFT code, with the learned potential PET-MAD choosing the steps, 2 runs (95 atoms): 321 to 639 s each on 16 vCPUs (AMD EPYC).", "rev-vdW-DF2 relaxation of a slab in our DFT code (72 atoms): 53 s on 16 vCPUs (Intel Xeon).", "rev-vdW-DF2 single point on a slab in our DFT code, with a search for lower electronic states, 3 runs (72 to 95 atoms): 18 to 344 s each on 16 vCPUs (AMD EPYC, Intel Xeon).", "r²SCAN+rVV10 single point on a slab in our DFT code, with a search for lower electronic states, 2 runs (72 to 95 atoms): 303 to 322 s each on 16 vCPUs (Intel Xeon).", "optB88-vdW single point on a slab in our DFT code, with a search for lower electronic states, 2 runs (72 to 95 atoms): 32 to 44 s each on 16 vCPUs (AMD EPYC, Intel Xeon).", "RPBE single point on a slab in our DFT code, with a search for lower electronic states, 2 runs (72 to 95 atoms): 27 to 33 s each on 16 vCPUs (AMD EPYC).", "searches for saddles and their ends with a learned potential, and not DFT (95 atoms): 28 s on one shared H100.", "rev-vdW-DF2 force constants of an adsorbate by finite differences in our DFT code, 4 runs (95 atoms): 458 to 936 s each on 16 vCPUs (AMD EPYC, Intel Xeon)."]}